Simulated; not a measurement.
{"formula": "Bi4Cu3V2O14", "space_group": "P-1", "property": "phonon spectrum", "method": {"name": "harmonic phonons by finite displacements in r²SCAN", "program": "Our DFT code for the forces and phonopy 4.13 for the interpolation, with our own scripts for the force constants and sums", "known_error": "In our tests of r²SCAN, 11 of 136 crystals with a measured structure had an imaginary mode, and in 7 crystals whose lowest mode was at 20i to 73i cm⁻¹, VASP's lay within 9 cm⁻¹ of it."}, "notes": ["The force constants are from frozen waves at 8 distinct wavevectors, on a superlattice that is at least 10 Å across.", "The LO–TO splitting is from Born charges and ε∞ found by perturbation theory in our DFT code with PBEsol+U, on the crystal as relaxed in PBEsol+U, with a U of 7 eV on Cu and 2.4 eV on V, so the longitudinal modes and the highest frequency are less sure than the rest.", "The optical frequencies at Γ are without the shift of the longitudinal modes.", "The zone's boundary is listed only where a wave doubles the cell.", "The dispersion's lines are in the reciprocal axes of the conventional cell, and run from Γ up to the wave that doubles the primitive cell. A point with * is interpolated, which is least sure for the lowest branches, and can make a real mode imaginary. At ζ = 0 the longitudinal modes have their shift for that direction.", "A negative frequency is an imaginary one.", "Wavevectors q are in the reciprocal axes of the conventional cell.", "The vibrations are calculated without spin–orbit coupling, which can shift them with such heavy atoms.", "The remaining notes are on the crystal's structure and ground state.", "r²SCAN can choose the wrong magnetic order, or give one to a crystal that really has none."], "caution": "Some of these results are doubtful; see the notes after them.", "structure": {"cell": {"a": 5.307, "b": 7.96, "c": 8.068, "alpha": 74.55, "beta": 89.72, "gamma": 70.67}, "sites": [["Bi", "2i", 0.1118, 0.7945, 0.6987], ["Bi", "2i", 0.4333, 0.1543, 0.639], ["Cu", "1a", 0, 0, 0], ["Cu", "2i", 0.3605, 0.2225, 0.0202], ["V", "2i", 0.255, 0.5722, 0.2487], ["O", "2i", 0.0082, 0.3431, 0.9035], ["O", "2i", 0.194, 0.6847, 0.4058], ["O", "2i", 0.2201, 0.0463, 0.1661], ["O", "2i", 0.2474, 0.9989, 0.5045], ["O", "2i", 0.2922, 0.9251, 0.8581], ["O", "2i", 0.3374, 0.3346, 0.3334], ["O", "2i", 0.4715, 0.3904, 0.8456]], "relaxed_in": "r²SCAN", "starting_structure": "a measured one from the Crystallography Open Database"}, "values": {"has_imaginary_modes": true, "most_imaginary_frequency_cm-1": -28, "most_imaginary_at": "q = (0, 1/2, 1/2)", "highest_frequency_cm-1": 936, "optical_frequencies_at_gamma_cm-1": [-24, 38, 52, 54, 54, 73, 80, 85, 86, 94, 103, 107, 110, 115, 118, 128, 130, 144, 151, 157, 158, 163, 165, 170, 172, 212, 228, 265, 278, 290, 290, 291, 294, 298, 311, 318, 329, 336, 358, 359, 364, 368, 376, 378, 390, 405, 414, 430, 443, 449, 463, 473, 483, 523, 539, 558, 577, 582, 761, 787, 803, 808, 813, 821, 908, 913], "highest_longitudinal_frequency_at_gamma_cm-1": 936, "frequencies_at_zone_boundary_cm-1": {"q = (0, 1/2, 1/2)": [-28, 15, 26, 33, 37, 41, 64, 69, 72, 88, 91, 93, 97, 99, 107, 111, 115, 126, 130, 133, 136, 140, 154, 157, 163, 165, 167, 184, 223, 235, 268, 269, 278, 289, 300, 303, 313, 317, 322, 331, 351, 357, 360, 364, 372, 374, 381, 392, 406, 410, 442, 445, 458, 460, 470, 517, 520, 544, 546, 583, 586, 766, 797, 802, 815, 821, 847, 908, 917], "q = (0, 1/2, 0)": [-15, -8, 32, 50, 51, 60, 61, 72, 74, 80, 84, 90, 92, 102, 104, 109, 119, 124, 139, 140, 146, 149, 149, 153, 160, 174, 180, 180, 228, 229, 257, 262, 271, 282, 289, 304, 307, 316, 318, 326, 346, 356, 366, 368, 371, 372, 379, 396, 403, 416, 429, 444, 455, 461, 474, 527, 530, 538, 566, 576, 583, 760, 802, 808, 814, 819, 847, 913, 926], "q = (0, 0, 1/2)": [-11, 17, 37, 46, 47, 56, 58, 60, 78, 83, 84, 86, 90, 105, 110, 110, 112, 122, 125, 135, 145, 150, 155, 162, 165, 166, 176, 186, 217, 240, 269, 270, 273, 286, 290, 296, 312, 327, 328, 330, 350, 354, 360, 362, 369, 374, 382, 397, 403, 409, 442, 444, 463, 474, 480, 483, 530, 549, 559, 580, 580, 763, 789, 806, 813, 827, 838, 912, 925], "q = (1/2, 0, 1/2)": [27, 49, 54, 60, 65, 69, 75, 76, 78, 89, 93, 97, 99, 108, 119, 123, 127, 135, 138, 152, 155, 156, 160, 171, 172, 197, 209, 210, 217, 226, 239, 261, 268, 286, 300, 304, 314, 325, 326, 337, 349, 364, 364, 376, 383, 409, 416, 419, 422, 427, 434, 457, 457, 472, 478, 489, 512, 530, 540, 542, 549, 764, 765, 789, 798, 867, 871, 902, 908], "q = (1/2, 1/2, 0)": [32, 38, 48, 55, 63, 72, 73, 78, 87, 87, 91, 96, 101, 106, 120, 123, 126, 138, 142, 148, 150, 158, 159, 171, 174, 203, 205, 207, 219, 227, 236, 259, 264, 290, 297, 302, 304, 326, 336, 338, 340, 351, 357, 366, 382, 410, 411, 424, 425, 431, 444, 456, 461, 478, 484, 495, 511, 524, 534, 545, 551, 763, 774, 788, 791, 864, 874, 904, 908], "q = (1/2, 0, 0)": [34, 41, 45, 65, 68, 70, 73, 78, 84, 89, 91, 98, 102, 104, 120, 121, 126, 126, 144, 150, 154, 157, 162, 166, 178, 206, 211, 212, 214, 219, 233, 264, 266, 297, 298, 299, 308, 322, 331, 338, 344, 351, 353, 364, 374, 410, 415, 416, 428, 437, 450, 452, 459, 480, 483, 493, 520, 521, 536, 546, 552, 765, 765, 788, 791, 866, 872, 904, 910], "q = (1/2, 1/2, 1/2)": [38, 44, 52, 66, 67, 73, 75, 78, 83, 86, 88, 94, 97, 111, 119, 123, 133, 136, 137, 149, 156, 158, 159, 163, 180, 205, 210, 214, 221, 222, 234, 258, 265, 297, 298, 298, 310, 324, 333, 347, 348, 353, 356, 376, 388, 405, 408, 413, 425, 426, 444, 454, 460, 470, 474, 493, 512, 533, 542, 543, 547, 760, 771, 790, 796, 866, 871, 899, 913]}, "dispersion_cm-1": {"(ζ, 0, 0)": {"ζ = 0": [0, 0, 0, 25, 38, 54, 54, 73, 75, 80, 85, 86, 94, 104, 107, 115, 118, 128, 130, 132, 146, 151, 157, 158, 163, 170, 172, 182, 212, 229, 271, 285, 290, 291, 294, 298, 307, 311, 319, 329, 336, 358, 359, 366, 368, 376, 378, 397, 405, 418, 430, 443, 449, 473, 474, 513, 523, 539, 561, 577, 582, 761, 787, 805, 808, 821, 862, 913, 916], "ζ = 1/4*": [20, 28, 38, 53, 60, 63, 68, 77, 85, 85, 88, 95, 103, 106, 112, 121, 124, 128, 137, 139, 149, 150, 158, 162, 164, 174, 184, 195, 213, 241, 253, 263, 282, 294, 298, 306, 312, 320, 332, 337, 345, 348, 356, 361, 372, 379, 399, 402, 413, 423, 437, 448, 452, 471, 484, 514, 518, 526, 551, 562, 572, 758, 779, 794, 804, 843, 867, 908, 914], "ζ = 1/2": [34, 41, 45, 65, 68, 70, 73, 78, 84, 89, 91, 98, 102, 104, 120, 121, 126, 126, 144, 150, 154, 157, 162, 166, 178, 206, 211, 212, 214, 219, 233, 264, 266, 297, 298, 299, 308, 322, 331, 338, 344, 351, 353, 364, 374, 410, 415, 416, 428, 437, 450, 452, 459, 480, 483, 493, 520, 521, 536, 546, 552, 765, 765, 788, 791, 866, 872, 904, 910]}, "(0, ζ, 0)": {"ζ = 0": [-24, 0, 0, 0, 38, 53, 54, 54, 73, 83, 85, 92, 94, 103, 107, 114, 118, 124, 129, 130, 151, 156, 158, 161, 163, 165, 172, 182, 212, 229, 266, 281, 290, 290, 292, 294, 298, 311, 318, 329, 340, 359, 359, 364, 368, 376, 378, 391, 405, 414, 430, 443, 457, 463, 473, 523, 537, 539, 567, 577, 582, 761, 800, 808, 813, 821, 844, 913, 926], "ζ = 1/4*": [-21, 17, 23, 38, 49, 51, 55, 60, 76, 82, 83, 90, 97, 102, 105, 110, 120, 126, 129, 140, 148, 150, 155, 156, 159, 174, 176, 179, 219, 229, 264, 271, 275, 287, 290, 303, 304, 313, 318, 326, 343, 359, 362, 366, 370, 375, 378, 393, 404, 415, 430, 443, 456, 462, 473, 524, 534, 540, 566, 577, 583, 760, 801, 808, 813, 820, 845, 913, 926], "ζ = 1/2": [-15, -8, 32, 50, 51, 60, 61, 72, 74, 80, 84, 90, 92, 102, 104, 109, 119, 124, 139, 140, 146, 149, 149, 153, 160, 174, 180, 180, 228, 229, 257, 262, 271, 282, 289, 304, 307, 316, 318, 326, 346, 356, 366, 368, 371, 372, 379, 396, 403, 416, 429, 444, 455, 461, 474, 527, 530, 538, 566, 576, 583, 760, 802, 808, 814, 819, 847, 913, 926]}, "(0, 0, ζ)": {"ζ = 0": [-19, 0, 0, 0, 38, 54, 54, 61, 73, 81, 85, 86, 94, 104, 107, 115, 117, 118, 130, 138, 147, 151, 158, 158, 163, 165, 172, 179, 212, 243, 265, 280, 290, 290, 292, 294, 298, 311, 319, 329, 338, 358, 359, 366, 368, 376, 390, 397, 405, 430, 443, 449, 460, 464, 473, 498, 523, 539, 559, 579, 582, 761, 791, 808, 810, 821, 836, 913, 928], "ζ = 1/4*": [-18, 20, 25, 34, 44, 50, 55, 64, 74, 81, 84, 89, 92, 102, 105, 113, 114, 120, 130, 137, 146, 151, 156, 159, 164, 167, 174, 183, 214, 242, 267, 274, 280, 288, 294, 295, 309, 317, 324, 328, 338, 357, 364, 366, 368, 374, 390, 395, 407, 415, 440, 448, 463, 470, 476, 490, 528, 542, 559, 579, 582, 762, 790, 807, 812, 824, 837, 912, 927], "ζ = 1/2": [-11, 17, 37, 46, 47, 56, 58, 60, 78, 83, 84, 86, 90, 105, 110, 110, 112, 122, 125, 135, 145, 150, 155, 162, 165, 166, 176, 186, 217, 240, 269, 270, 273, 286, 290, 296, 312, 327, 328, 330, 350, 354, 360, 362, 369, 374, 382, 397, 403, 409, 442, 444, 463, 474, 480, 483, 530, 549, 559, 580, 580, 763, 789, 806, 813, 827, 838, 912, 925]}}, "density_of_states": {"bin_width_cm-1": 50, "percent_of_modes": [5, 13, 12, 9, 5, 6, 9, 8, 7, 6, 5, 3, 0, 0, 0, 4, 3, 2, 3], "percent_imaginary": 0.4}, "mean_frequency_cm-1": null, "zero_point_energy_meV_per_atom": null, "vibrational_entropy_J_per_K_mol_atoms": null, "isochoric_heat_capacity_J_per_K_mol_atoms": null}, "ground_state": {"method": "r²SCAN", "program": "our DFT code", "energy_above_hull_meV_per_atom": 0, "magnetic_order": "antiferromagnetic"}, "notes_on_the_results": {"notes": ["There are imaginary modes at 4 of the 8 wavevectors that were calculated. The lowest calculated mode is 28i cm⁻¹ at q = (0, 1/2, 1/2). It has 73% of its kinetic energy on O and 25% on Bi. O moves furthest. So the crystal would distort at 0 K, unless zero-point motion prevents it. Heat can make such a structure stable, which harmonic phonons can't show.", "The sums over the modes don't count as values, since they need every mode to be real. With every imaginary mode, which is 0.4% of all, taken as a real one of the same size, the sums over the zone give a mean frequency of 327 cm⁻¹, a zero-point energy of 60.7 meV per atom, and at 298 K an entropy of 24.8 and a heat capacity of 19.7 J/(K·mol of atoms). The lowest gap in the spectrum runs from 586 to 755 cm⁻¹.", "The forces are those of its calculated antiferromagnetic order at 0 K.", "The remaining notes are on the crystal's structure and ground state.", "Without a U, the gap in r²SCAN of a compound with moments on an open d shell can be several times too narrow."]}, "run_times": {"this_property": ["Our DFT code, r²SCAN single point, 325 runs (spin-polarised): from 81 s (46 atoms, 48 k-points) to 11 min (92 atoms, 24 k-points) on 16 vCPUs (Intel Xeon), summing to 24 h.", "Our DFT code, PBEsol+U single point, 3 runs (46 atoms, spin-polarised): from 16 s (18 k-points) to 54 s (75 k-points) on 16 vCPUs (AMD EPYC), summing to 90 s.", "Our DFT code, PBEsol+U search for the lowest filling of the orbitals (46 atoms, 6 k-points, spin-polarised, light settings): 82 s on 4 vCPUs (AMD EPYC).", "Our DFT code, PBEsol+U relaxation (46 atoms, 18 k-points, spin-polarised, 10 steps): 56 s on 16 vCPUs (AMD EPYC).", "Our DFT code, PBEsol+U single point with band energies, 3 runs (46 atoms, 75 k-points, spin-polarised): from 67 s (bands at 15 k-points) to 2.1 min (bands at 94 k-points) on 16 vCPUs (AMD EPYC), summing to 5.2 min.", "Our DFT code, PBEsol+U DFPT permittivity and Born charges with their ground state (46 atoms, 24 k-points, further k-points of its own for the field's response, spin-polarised): 4.6 min on 16 vCPUs (Intel Xeon).", "phonopy, phonon spectrum and thermal properties from given force constants (23 atoms): 12 s on 4 vCPUs (AMD EPYC).", "phonopy, phonon density of states from given force constants (23 atoms): 11 s on 4 vCPUs (Intel Xeon).", "phonopy, phonon dispersion from given force constants (23 atoms): 2 s on 4 vCPUs (AMD EPYC).", "Together these used 386 vCPU-hours."]}}